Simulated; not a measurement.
{"formula": "Ni2Sc2O7", "space_group": "Fd-3m", "property": "relaxed structure and formation energy", "method": {"name": "r²SCAN+U (U = 2.4 eV on Ni)", "program": "dft", "known_error": "On oxides and halides with a U in our tests, it missed measured formation enthalpies by 0.03 eV per atom and volumes by 1% on average. Its competing phases and elements may have used any of our builds. Put on one zero, their energies agreed within 0.13 meV per atom in nine of ten, but about one magnetic run in fifty ended in another state."}, "notes": ["A learned potential took the relaxation's first steps, and DFT finished it. No distortion of lower symmetry was looked for, except any that an order of spins or orbitals brings, so the crystal may be unstable against one.", "The hull is built from a list of measured and predicted phases of these elements, in the same method. Most of those were relaxed by a learned potential and then loosely by DFT, which in a few left the potential's cell as it was.", "The energies of the metals with a U, and of O₂, F₂ and Cl₂, each have a shift that is fitted to measured formation enthalpies.", "A label such as O1 counts that element's sites, in the structure's order.", "The formation energy is relative to Ni's fitted energy, hcp Sc (ferromagnetic in r²SCAN, unlike the real metal; the moments lower that metal by about 40 meV per Sc atom) and O₂'s fitted energy.", "Our list of phases has no other structure of this formula, so none was compared.", "In a compound of low-spin Fe, Co or Ni without moments, the gap in r²SCAN+U can be too wide as well as too narrow."], "structure": {"origin_choice": 2, "cell": {"a": 9.452}, "sites": [["Ni", "16c", 0, 0, 0], ["Sc", "16d", 0.5, 0.5, 0.5], ["O", "8b", 0.375, 0.375, 0.375], ["O", "48f", 0.3351, 0.125, 0.125]], "relaxed_in": "r²SCAN+U (U = 2.4 eV on Ni)", "before_relaxation": {"source": "a guess, made by putting other elements into another crystal's structure, and relaxing or resizing it with learned potentials", "space_group": "Fd-3m", "origin_choice": 2, "cell": {"a": 9.469}, "sites": [["Ni", "16c", 0, 0, 0], ["Sc", "16d", 0.5, 0.5, 0.5], ["O", "8b", 0.375, 0.375, 0.375], ["O", "48f", 0.3345, 0.125, 0.125]]}}, "values": {"formation_energy_eV_per_atom": -2.205, "energy_above_hull_meV_per_atom": 43, "band_gap_eV": 1.01, "gap_is_direct": false, "least_direct_gap_eV": 1.16, "density_g_per_cm3": 5.02, "volume_Å3_per_atom": 9.6, "magnetic_order": "none", "dimensions_of_bonding": 3, "is_polar": false, "nearest_neighbours_Å": {"Ni–O": 1.85, "Sc–O": 2.05}, "neighbours": {"Ni": "6 O at 1.85 Å [NiO₆ octahedron, angles 82 to 98°]", "Sc": "8 O (2 at 2.05 and 6 at 2.29 Å)", "O1": "4 Sc at 2.05 Å", "O2": "2 Ni at 1.85 Å (129° apart) and 2 Sc at 2.29 Å"}, "shortest_distances_of_other_pairs_Å": {"Ni–Ni": 3.34, "Ni–Sc": 3.34, "Sc–Sc": 3.34}, "lowest_mixture_of_other_formulas": [{"formula": "Sc2O3", "space_group": "Ia-3", "share_of_atoms": 0.455, "formation_energy_eV_per_atom": -3.946, "structure_is_from": "the Materials Project"}, {"formula": "Ni7O8", "space_group": "Fm-3m", "share_of_atoms": 0.39, "formation_energy_eV_per_atom": -1.166, "structure_is_from": "our own calculations"}, {"formula": "O2", "share_of_atoms": 0.156}], "energy_above_that_mixture_meV_per_atom": 43}, "notes_on_the_results": {"notes": ["Through its 6 O, Ni shares edges with 6 Sc, and corners with 6 Ni (Ni–O–Ni 129°). Through its 8 O, Sc shares edges with 6 Ni and 6 Sc.", "The relaxed crystal is itself among the listed phases, one built by analogy with a form of Mn₂Sc₂O₇.", "No moments survive from a start with parallel spins.", "Occupations of the d shells' natural orbitals, out of 1 for each spin, with U = 2.4 eV on Ni: Ni, 0.99 × 3, 0.53 × 2 in both spins.", "The band gap is indirect, from X to Γ. The least direct gap lies at Γ."]}, "run_times": {"relaxation_and_ground_state": ["The learned potential PET-OMat, first guess at the structure, which DFT may not use (22 atoms): 8 s on 4 vCPUs (AMD EPYC).", "r²SCAN+U single point, 3 runs (22 atoms): from 12 s (6×6×6 k-mesh) to 19 s (4×4×4 k-mesh, spin-polarised) on 4 vCPUs (AMD EPYC), summing to 44 s.", "r²SCAN+U relaxation (22 atoms, 5×5×5 k-mesh, 6 steps): 10 s on 16 vCPUs (AMD EPYC).", "r²SCAN+U single point with band energies, 2 runs (22 atoms, 6×6×6 k-mesh): 11 s (bands at 5 k-points) and 15 s (bands at 20 k-points) on 4 vCPUs (AMD EPYC).", "Together these used 7.9 vCPU-minutes."]}}